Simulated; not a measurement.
{"formula": "CaScAlSiO6", "space_group": "C2", "property": "infrared spectrum", "method": {"name": "r²SCAN, from the harmonic vibrations at Γ and the Born charges", "program": "dft", "known_error": "In our tests of r²SCAN on 200 measured infrared and Raman lines of 41 crystals, half of the frequencies were within 1.6% and nine in ten within 7%, soft ones worst, but no intensity was compared with a measurement."}, "notes": ["By symmetry, the optical modes are 27A + 30B, seen in both Raman and infrared spectra.", "Only a few kinds of bond are examined in naming a mode's motion, so it may also stretch others.", "The lines are at their harmonic, transverse frequencies. Stability away from Γ wasn't calculated. Intensities are areas, averaged over directions and for a mole of the formula as it's written. A relative one has the largest as 100. Brackets give the direction of the field that is absorbed. Only the main shares of the kinetic energy are given.", "The remaining notes are on the crystal's structure and ground state.", "The gap in r²SCAN is typically 20 to 30% too narrow, by our tests."], "caution": "Some of these results are doubtful; see the notes after them.", "values": {"infrared_active_lines": 57, "strongest_line_cm-1": 902, "its_intensity_km_per_mol": 830, "total_intensity_km_per_mol": 8120, "highest_polar_longitudinal_frequency_cm-1": 1048, "lines": [{"frequency_cm-1": 109, "symmetry": "B (⊥ b)", "relative_intensity": 0, "raman_active": true, "kinetic_energy": "Ca 72%"}, {"frequency_cm-1": 131, "symmetry": "A (∥ b)", "relative_intensity": 0, "raman_active": true, "kinetic_energy": "O 69%"}, {"frequency_cm-1": 138, "symmetry": "B (⊥ b)", "relative_intensity": 9, "raman_active": true, "kinetic_energy": "Ca 62%, O 20%"}, {"frequency_cm-1": 150, "symmetry": "B (⊥ b)", "relative_intensity": 0, "raman_active": true, "kinetic_energy": "O 40%, Ca 19%, Sc 18%"}, {"frequency_cm-1": 160, "symmetry": "B (⊥ b)", "relative_intensity": 2, "raman_active": true, "kinetic_energy": "O 65%, Sc 16%"}, {"frequency_cm-1": 169, "symmetry": "B (⊥ b)", "relative_intensity": 0, "raman_active": true, "kinetic_energy": "O 57%, Sc 32%"}, {"frequency_cm-1": 187, "symmetry": "A (∥ b)", "relative_intensity": 0, "raman_active": true, "kinetic_energy": "Ca 55%, O 23%"}, {"frequency_cm-1": 205, "symmetry": "B (⊥ b)", "relative_intensity": 0, "raman_active": true, "kinetic_energy": "Ca 65%, O 17%"}, {"frequency_cm-1": 209, "symmetry": "A (∥ b)", "relative_intensity": 10, "raman_active": true, "kinetic_energy": "O 64%, Sc 20%"}, {"frequency_cm-1": 215, "symmetry": "A (∥ b)", "relative_intensity": 6, "raman_active": true, "kinetic_energy": "O 47%, Ca 23%"}, {"frequency_cm-1": 219, "symmetry": "A (∥ b)", "relative_intensity": 17, "raman_active": true, "kinetic_energy": "Ca 46%, O 29%"}, {"frequency_cm-1": 233, "symmetry": "A (∥ b)", "relative_intensity": 3, "raman_active": true, "kinetic_energy": "O 32%, Sc 26%, Ca 23%"}, {"frequency_cm-1": 241, "symmetry": "B (⊥ b)", "relative_intensity": 9, "raman_active": true, "kinetic_energy": "O 66%, Ca 22%"}, {"frequency_cm-1": 256, "symmetry": "B (⊥ b)", "relative_intensity": 32, "raman_active": true, "kinetic_energy": "O 66%"}, {"frequency_cm-1": 272, "symmetry": "A (∥ b)", "relative_intensity": 0, "raman_active": true, "kinetic_energy": "O 68%"}, {"frequency_cm-1": 274, "symmetry": "B (⊥ b)", "relative_intensity": 23, "raman_active": true, "kinetic_energy": "Ca 64%, O 26%"}, {"frequency_cm-1": 276, "symmetry": "B (⊥ b)", "relative_intensity": 14, "raman_active": true, "kinetic_energy": "Sc 45%, O 42%"}, {"frequency_cm-1": 292, "symmetry": "A (∥ b)", "relative_intensity": 0, "raman_active": true, "kinetic_energy": "O 75%"}, {"frequency_cm-1": 295, "symmetry": "B (⊥ b)", "relative_intensity": 3, "raman_active": true, "kinetic_energy": "O 50%, Sc 32%"}, {"frequency_cm-1": 301, "symmetry": "B (⊥ b)", "relative_intensity": 6, "raman_active": true, "kinetic_energy": "O 63%, Sc 17%, Ca 16%"}, {"frequency_cm-1": 316, "symmetry": "B (⊥ b)", "relative_intensity": 12, "raman_active": true, "kinetic_energy": "O 49%, Sc 28%"}, {"frequency_cm-1": 321, "symmetry": "A (∥ b)", "relative_intensity": 2, "raman_active": true, "kinetic_energy": "O 66%, Sc 24%"}, {"frequency_cm-1": 324, "symmetry": "A (∥ b)", "relative_intensity": 6, "raman_active": true, "kinetic_energy": "O 85%"}, {"frequency_cm-1": 346, "symmetry": "B (⊥ b)", "relative_intensity": 14, "raman_active": true, "kinetic_energy": "O 71%"}, {"frequency_cm-1": 349, "symmetry": "A (∥ b)", "relative_intensity": 14, "raman_active": true, "kinetic_energy": "O 72%"}, {"frequency_cm-1": 354, "symmetry": "B (⊥ b)", "relative_intensity": 10, "raman_active": true, "kinetic_energy": "O 74%, Sc 16%"}, {"frequency_cm-1": 369, "symmetry": "B (⊥ b)", "relative_intensity": 20, "raman_active": true, "kinetic_energy": "O 78%"}, {"frequency_cm-1": 372, "symmetry": "A (∥ b)", "relative_intensity": 31, "raman_active": true, "kinetic_energy": "O 77%, Sc 16%"}, {"frequency_cm-1": 385, "symmetry": "A (∥ b)", "relative_intensity": 3, "raman_active": true, "kinetic_energy": "O 67%"}, {"frequency_cm-1": 404, "symmetry": "B (⊥ b)", "relative_intensity": 39, "raman_active": true, "kinetic_energy": "O 80%"}, {"frequency_cm-1": 405, "symmetry": "A (∥ b)", "relative_intensity": 4, "raman_active": true, "kinetic_energy": "O 88%"}, {"frequency_cm-1": 409, "symmetry": "B (⊥ b)", "relative_intensity": 71, "raman_active": true, "kinetic_energy": "O 83%"}, {"frequency_cm-1": 446, "symmetry": "A (∥ b)", "relative_intensity": 55, "raman_active": true, "kinetic_energy": "O 66%, Al 24%"}, {"frequency_cm-1": 466, "symmetry": "B (⊥ b)", "relative_intensity": 21, "raman_active": true, "kinetic_energy": "O 53%, Sc 24%"}, {"frequency_cm-1": 479, "symmetry": "A (∥ b)", "relative_intensity": 4, "raman_active": true, "kinetic_energy": "O 77%"}, {"frequency_cm-1": 486, "symmetry": "B (⊥ b)", "relative_intensity": 0, "raman_active": true, "kinetic_energy": "O 84%"}, {"frequency_cm-1": 497, "symmetry": "A (∥ b)", "relative_intensity": 0, "raman_active": true, "kinetic_energy": "O 75%"}, {"frequency_cm-1": 525, "symmetry": "B (⊥ b)", "relative_intensity": 31, "raman_active": true, "kinetic_energy": "O 45%, Al 24%, Sc 23%"}, {"frequency_cm-1": 529, "symmetry": "A (∥ b)", "relative_intensity": 4, "raman_active": true, "kinetic_energy": "O 89%"}, {"frequency_cm-1": 541, "symmetry": "A (∥ b)", "relative_intensity": 5, "raman_active": true, "kinetic_energy": "O 64%, Si 23%"}, {"frequency_cm-1": 553, "symmetry": "B (⊥ b)", "relative_intensity": 0, "raman_active": true, "kinetic_energy": "O 66%"}, {"frequency_cm-1": 588, "symmetry": "B (⊥ b)", "relative_intensity": 16, "raman_active": true, "kinetic_energy": "O 59%, Si 23%"}, {"frequency_cm-1": 616, "symmetry": "A (∥ b)", "relative_intensity": 3, "raman_active": true, "kinetic_energy": "O 40%, Al 31%, Si 29%"}, {"frequency_cm-1": 626, "symmetry": "A (∥ b)", "relative_intensity": 2, "raman_active": true, "kinetic_energy": "O 55%, Si 23%, Al 21%"}, {"frequency_cm-1": 648, "symmetry": "B (⊥ b)", "relative_intensity": 7, "raman_active": true, "kinetic_energy": "Al 39%, O 33%, Si 26%", "motion": "stretches Al–O"}, {"frequency_cm-1": 751, "symmetry": "B (⊥ b)", "relative_intensity": 47, "raman_active": true, "kinetic_energy": "O 74%, Al 25%", "motion": "stretches Al–O"}, {"frequency_cm-1": 777, "symmetry": "A (∥ b)", "relative_intensity": 18, "raman_active": true, "kinetic_energy": "O 76%, Al 20%", "motion": "stretches Al–O"}, {"frequency_cm-1": 813, "symmetry": "B (⊥ b)", "relative_intensity": 81, "raman_active": true, "kinetic_energy": "O 64%, Al 31%", "motion": "stretches Al–O"}, {"frequency_cm-1": 831, "symmetry": "A (∥ b)", "relative_intensity": 32, "raman_active": true, "kinetic_energy": "O 67%, Al 29%", "motion": "stretches Al–O"}, {"frequency_cm-1": 874, "symmetry": "B (⊥ b)", "relative_intensity": 39, "raman_active": true, "kinetic_energy": "O 71%, Si 24%", "motion": "stretches Si–O"}, {"frequency_cm-1": 899, "symmetry": "A (∥ b)", "relative_intensity": 7, "raman_active": true, "kinetic_energy": "O 69%, Si 29%", "motion": "stretches Si–O"}, {"frequency_cm-1": 902, "symmetry": "B (⊥ b)", "relative_intensity": 100, "raman_active": true, "kinetic_energy": "O 67%, Si 32%", "motion": "stretches Si–O"}, {"frequency_cm-1": 918, "symmetry": "A (∥ b)", "relative_intensity": 22, "raman_active": true, "kinetic_energy": "O 84%", "motion": "stretches Si–O and Al–O"}, {"frequency_cm-1": 946, "symmetry": "B (⊥ b)", "relative_intensity": 25, "raman_active": true, "kinetic_energy": "O 83%", "motion": "stretches Si–O"}, {"frequency_cm-1": 949, "symmetry": "A (∥ b)", "relative_intensity": 3, "raman_active": true, "kinetic_energy": "O 71%, Si 28%", "motion": "stretches Si–O"}, {"frequency_cm-1": 962, "symmetry": "B (⊥ b)", "relative_intensity": 21, "raman_active": true, "kinetic_energy": "O 61%, Si 39%", "motion": "stretches Si–O"}, {"frequency_cm-1": 972, "symmetry": "A (∥ b)", "relative_intensity": 72, "raman_active": true, "kinetic_energy": "O 66%, Si 33%", "motion": "stretches Si–O"}]}, "structure": {"cell": {"a": 9.913, "b": 8.987, "c": 5.466, "beta": 106.07}, "sites": [["Ca", "2a", 0, 0, 0], ["Ca", "2b", 0, 0.3779, 0.5], ["Sc", "2a", 0, 0.5903, 0], ["Sc", "2b", 0, 0.7828, 0.5], ["Al", "4c", 0.2109, 0.094, 0.5172], ["Si", "4c", 0.2071, 0.2777, 0.0146], ["O", "4c", 0.1062, 0.5935, 0.3822], ["O", "4c", 0.121, 0.7755, 0.8963], ["O", "4c", 0.1291, 0.9283, 0.4081], ["O", "4c", 0.1386, 0.4386, 0.9254], ["O", "4c", 0.146, 0.1709, 0.7626], ["O", "4c", 0.1475, 0.2117, 0.2439]], "relaxed_in": "r²SCAN", "starting_structure": "a calculated one from the Alexandria database"}, "ground_state": {"method": "r²SCAN", "program": "dft", "energy_above_hull_meV_per_atom": 12, "magnetic_order": "none"}, "notes_on_the_results": {"notes": ["The second strongest line, at 813 cm⁻¹, is 81% as strong as the strongest, so a small error could make them change places.", "The Born charges, as means over directions and each element's atoms, are 2.41 for Ca, 3.65 for Sc, 2.80 for Al, 3.29 for Si and −2.02 for O. A line's dipole needn't follow from the mean Born charges, since their principal values run from −3.07 to −1.36 for O."]}, "run_times": {"this_property": ["r²SCAN DFPT Γ-point phonons, permittivity and Born charges with their ground state (20 atoms, 45 k-points, further k-points of its own for the field's response): 43 s on 16 vCPUs (AMD EPYC)."]}}